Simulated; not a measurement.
{"formula": "NdCrO4", "space_group": "I4_1/amd", "property": "relaxed structure and formation energy", "method": {"name": "r²SCAN+U (U = 1 eV on Cr)", "program": "our DFT code", "known_error": "On oxides and halides with a U in our tests, it missed measured formation enthalpies by 0.03 eV per atom and volumes by 1% on average. Its competing phases and elements may have used any of our builds. Put on one zero, their energies agreed within 0.13 meV per atom in nine of ten, but about one magnetic run in fifty ended in another state."}, "notes": ["The hull is built from a list of measured and predicted phases of these elements, in the same method. Most of those were relaxed by a learned potential and then loosely by DFT, which in a few left the potential's cell as it was.", "The energies of the metals with a U, and of O₂, F₂ and Cl₂, each have a shift that is fitted to measured formation enthalpies.", "The formation energy is relative to double hcp Nd, Cr's fitted energy and O₂'s fitted energy.", "Nd is calculated as trivalent, with its 4f electrons held in the core, so their moment and levels are left out. Its PAW file is pslibrary's, regenerated with an added f projector that was set by agreement with VASP.", "Holding 4f in the core leaves false steps in formation energy from one lanthanide to the next. In our tests against measurement, and relative to La₂O₃, the sesquioxides in plain r²SCAN are bound too weakly by 0.4 eV for each Pr, 0.25 for Nd and 0.1 for Sm, and too strongly by up to 0.1 for Tb to Er and 0.2 for Tm. Gd's and Lu's, with 4f in the valence, are 0.15 and 0.2 too weak on that scale. The steps are smaller in alloys. The energy above the hull mostly cancels these steps. A frozen 4f shell overstates the lanthanides' contraction. In our r²SCAN tests against measured cells, insulators' volumes were typically 2% too large with Pr or Nd and 1 to 2% too small with Dy to Tm, against 0.5% too large with Y, La or Lu.", "r²SCAN+U can choose the wrong magnetic order, or give one to a crystal that really has none."], "caution": "Some of these results are doubtful; see the notes after them.", "structure": {"origin_choice": 2, "cell": {"a": 7.327, "c": 6.408}, "sites": [["Nd", "4a", 0, 0.75, 0.125], ["Cr", "4b", 0, 0.25, 0.375], ["O", "16h", 0, 0.073, 0.2041]], "relaxed_in": "r²SCAN+U (U = 1 eV on Cr)", "before_relaxation": {"source": "a measured one from the Crystallography Open Database", "space_group": "I4_1/amd", "origin_choice": 2, "cell": {"a": 7.305, "c": 6.394}, "sites": [["Nd", "4a", 0, 0.75, 0.125], ["Cr", "4b", 0, 0.25, 0.375], ["O", "16h", 0, 0.074, 0.21]]}}, "values": {"formation_energy_eV_per_atom": -2.745, "energy_above_hull_meV_per_atom": 0, "band_gap_eV": 0.46, "gap_is_direct": true, "least_direct_gap_eV": 0.46, "density_g_per_cm3": 5.02, "volume_Å3_per_atom": 14.33, "magnetic_order_without_4f_moments": "antiferromagnetic", "kind_of_order_is_decided_in_this_method": true, "net_moment_without_4f_moments_μB_per_formula_unit": 0.0, "dimensions_of_bonding": 3, "is_polar": false, "nearest_neighbours_Å": {"Cr–O": 1.7, "Nd–O": 2.42}, "neighbours": {"Nd": "8 O (4 at 2.42 and 4 at 2.48 Å)", "Cr": "4 O at 1.70 Å [CrO₄ tetrahedron, angles 100 to 115°]", "O": "1 Cr at 1.70 Å and 2 Nd at 2.42 and 2.48 Å"}, "shortest_distances_of_other_pairs_Å": {"Nd–Cr": 3.2, "Nd–Nd": 4.0, "Cr–Cr": 4.0}, "lowest_mixture_of_other_formulas": [{"formula": "Nd2CrO6", "space_group": "C2/c", "share_of_atoms": 0.625, "formation_energy_eV_per_atom": -2.96, "structure_is_by_analogy": true}, {"formula": "Nd2Cr3O12", "space_group": "Fddd", "share_of_atoms": 0.236, "formation_energy_eV_per_atom": -2.381, "structure_is_by_analogy": true}, {"formula": "Cr2O3", "space_group": "R-3c", "share_of_atoms": 0.139, "formation_energy_eV_per_atom": -2.375, "structure_is_from": "the Materials Project"}], "energy_above_that_mixture_meV_per_atom": -2}, "measured": ["Measured at an unlisted temperature: a = 7.305 Å and c = 6.394 Å (Jiménez et al., Journal of Alloys and Compounds 312, 53, 2000; COD 1521239). The relaxed volume is 0.8% larger. In the measured cell, the relaxed fractional coordinates put every atom within 0.04 Å of its measured place.", "The measured magnetic order is antiferromagnetic, with both Nd and Cr moments ordered, at 2 K, by neutron diffraction, on a powder (Sáez-Puche et al., Journal of Solid State Chemistry, 2003). The calculation holds the 4f electrons of Nd in the core, and so leaves out their moments.", "The measured ordered moment of its Cr atoms is 0.66 μB, at 2 K, by neutron diffraction, on a powder (Sáez-Puche et al., Journal of Solid State Chemistry, 2003).", "The measured ordered moment of its Nd atoms is 0.62 μB, at 2 K, by neutron diffraction, on a powder (Sáez-Puche et al., Journal of Solid State Chemistry, 2003). The calculation holds the 4f electrons of Nd in the core, and so leaves out their moments.", "A real order can be non-collinear, or repeat over a longer distance than any of the few arrangements that are calculated.", "An ordered moment that is measured by neutrons includes the orbital part, and in an antiferromagnet is lowered by zero-point fluctuations of the spins, while a calculated one is the spin within a sphere.", "Measured: volume 13.99 Å³/atom (diffraction)."], "notes_on_the_results": {"notes": ["A learned potential took the relaxation's first steps, and DFT finished it. Its relaxation looked for no distortion of lower symmetry, except any that an order of spins or orbitals brings. A separate calculation of its harmonic phonons, in the same method, gave an imaginary mode. That may mean that the crystal would distort at 0 K, but in a metal or a magnet it can also be only an error of that calculation. These values are for the structure as given.", "Through its 8 O, Nd shares edges with 4 Nd and 2 Cr, and corners with 4 Cr. Through its 4 O, Cr shares edges with 2 Nd, and corners with 4 Nd.", "Another structure of this formula, one built by analogy with a form of LaCrO₄, in space group P2_1/c, lies 11 meV per atom above the crystal.", "The relaxed crystal is itself among the listed phases, one from the Materials Project, and the Materials Project or the COD lists a sample in its space group.", "Occupations of the d shells' natural orbitals, out of 1 for each spin, with U = 1 eV on Cr: Cr, majority 0.96, 0.43 × 2, 0.40, 0.36 and minority 0.39 × 2, 0.35, 0.32, 0.27.", "The electrons with a U may settle in several states, and this is the lowest that a search found in this cell.", "The band gap is direct, at the zone-boundary point k = (1, 0, 0). Here k is in the reciprocal axes of the conventional cell.", "In our tests on oxides of tetravalent or pentavalent Cr, so narrow a gap in r²SCAN with a U was typically a quarter of HSE06's. So it may be several times too narrow, though the only one that we could set against measurement was too wide."]}, "run_times": {"relaxation_and_ground_state": ["Our DFT code, r²SCAN+U single point, 17 runs: from 4 s (12 atoms, 3×3×3 k-mesh, spin-polarised, light settings) to 46 s (12 atoms, 6×6×6 k-mesh, spin-polarised) on 4 vCPUs, summing to 4.2 min.", "Our DFT code, r²SCAN+U single point, 6 runs (24 atoms, spin-polarised, light settings): from 13 s (48 k-points) to 20 s (108 k-points) on 16 vCPUs (AMD EPYC), summing to 98 s.", "Our DFT code, r²SCAN+U search for the lowest filling of the orbitals, 2 runs (12 atoms, 3×3×3 k-mesh, spin-polarised, light settings): 9 s to 3.2 min each on 4 vCPUs (Intel Xeon 6975P-C).", "Our DFT code, r²SCAN+U relaxation (12 atoms, 5×5×5 k-mesh, spin-polarised, 4 steps): 12 s on 4 vCPUs (AMD EPYC 9R45).", "Our DFT code, r²SCAN+U single point with band energies, 3 runs (12 atoms, 6×6×6 k-mesh, spin-polarised): from 23 s (bands at 14 k-points) to 49 s (bands at 33 k-points) on 4 vCPUs, summing to 2.0 min.", "Together these used 65 vCPU-minutes."]}}